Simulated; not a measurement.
{"formula": "Cs2AgVS4", "space_group": "Fddd", "property": "an insulator's gap by self-consistent GW, with excitons in the screening", "method": {"name": "QSGW with the vertex, starting from the crystal as relaxed in r²SCAN+rVV10", "program": "VASP 6.6.1; our DFT code", "as_run": ["QSGW with the vertex, by VASP on top of our DFT code's G₀W₀, on the structure that r²SCAN+rVV10 relaxed in our DFT code, without spin–orbit coupling or phonons. Starting from HSE06, the levels and orbitals are iterated in both G and the screening, first plainly and then with the attraction between electrons and holes in the screening."], "in_general": "Quasiparticle self-consistent GW, with a vertex that adds the attraction between electrons and holes to its screening, and so removes most of plain QSGW's excess. A like method missed measured gaps by 0.3 eV on average over 101 crystals (Großmann and colleagues, 2025). Spin–orbit coupling and phonons, which both narrow gaps, are left out. Our DFT code calculates the first step and VASP the further cycles. Our own scripts extrapolate the first step in plane waves and k-points, add the cycles' change, corrected for their coarse mesh, and interpolate onto denser bands.", "caveats": ["The vertex's step is from 3 k-points, with 58 filled bands and 57 empty ones. The numerical error is about ±0.35 eV, its largest part from the vertex's bands and cycles."]}, "notes": ["QSGW with the vertex, by VASP on top of our DFT code's G₀W₀, on the structure that r²SCAN+rVV10 relaxed in our DFT code, without spin–orbit coupling or phonons. Starting from HSE06, the levels and orbitals are iterated in both G and the screening, first plainly and then with the attraction between electrons and holes in the screening.", "The attraction between electrons and holes makes the electrons screen more strongly, and that is what narrows the gap."], "structure": {"origin_choice": 2, "cell": {"a": 5.812, "b": 13.916, "c": 23.981}, "sites": [["Cs", "16g", 0.125, 0.125, 0.4448], ["Ag", "8a", 0.125, 0.125, 0.125], ["V", "8b", 0.125, 0.125, 0.625], ["S", "32h", 0.0799, 0.2823, 0.9283]], "relaxed_in": "r²SCAN+rVV10", "starting_structure": "a measured one from the Crystallography Open Database"}, "values": {"band_gap_by_QSGW_with_the_vertex_in_eV": null, "least_direct_gap_by_QSGW_with_the_vertex_in_eV": null}, "notes_on_the_results": {"notes": ["Band gap by QSGW with the vertex: not settled. It is roughly 2.7 eV, but the error is too large to count it.", "Between the two edge states HSE06 gives a gap of 2.41 eV, one step of GW from it gives 3.00, QSGW gives 3.04 and QSGW with the vertex gives 2.69."]}, "run_times": {"this_calculation": ["Our DFT code, G₀W₀@HSE06 quasiparticle energies with their ground state (16 atoms, 5 k-points, 1,175 bands, 100 eV screening cutoff): 74 s on 4 vCPUs (AMD EPYC).", "Our DFT code, G₀W₀@HSE06 quasiparticle energies with their ground state (16 atoms, 15 k-points, 1,175 bands, 100 eV screening cutoff): 63 s on 16 vCPUs (AMD EPYC).", "Our DFT code, G₀W₀@r²SCAN quasiparticle energies with their ground state, 2 runs (16 atoms, 3 k-points): 23 s (1,175 bands, 100 eV screening cutoff) and 73 s (1,259 bands, 105 eV screening cutoff) on 4 vCPUs (AMD EPYC).", "Our DFT code, G₀W₀@r²SCAN quasiparticle energies with their ground state (16 atoms, 3 k-points, 2,408 bands, 165 eV screening cutoff): 60 s on 16 vCPUs (AMD EPYC).", "Our DFT code, G₀W₀@r²SCAN quasiparticle energies with their ground state (16 atoms, 3 k-points, 4,690 bands, 260 eV screening cutoff): 94 s on 60 vCPUs (AMD EPYC).", "Our DFT code, r²SCAN+rVV10 single point with band energies (16 atoms, 20 k-points, bands at 4 k-points): 14 s on 4 vCPUs (AMD EPYC)."]}}